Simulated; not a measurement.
{"formula": "Fr3CoO3", "space_group": "P2_1/m", "property": "relaxed structure and formation energy", "method": {"name": "r²SCAN+U+rVV10 (U = 2.3 eV on Co)", "program": "dft", "known_error": "On oxides and halides with a U in our tests, it missed measured formation enthalpies by 0.03 eV per atom and volumes by 2% on average."}, "notes": ["DFT took every step of the relaxation. No distortion of lower symmetry was looked for, except any that an order of spins or orbitals brings, so the crystal may be unstable against one.", "The values with spin–orbit coupling rest on a further run, with no atom moved and the spins started along c. All the others leave it out.", "The hull is built from a list of measured and predicted phases of these elements, in the same method. Most of those were relaxed by a learned potential and then loosely by DFT, which in a few left the potential's cell as it was.", "The energies of the metals with a U, and of O₂, F₂ and Cl₂, each have a shift that is fitted to measured formation enthalpies.", "A label such as Fr1 counts that element's sites, in the structure's order.", "The formation energy is relative to bcc Fr (a calculated form, as the solid has never been made), Co's fitted energy and O₂'s fitted energy.", "Nearly all the compounds of Fr from which the hull is built are copies of like elements' compounds, so a missing competing phase is likelier than usual.", "Francium has no stable isotope, so this crystal is radioactive.", "Its gap is called direct or indirect in the zone of the magnetic cell, which is twice as large as the crystal's primitive cell and folds its bands.", "In our tests on oxides, the gap in r²SCAN with a U missed measured ones by 0.5 eV on average, and was about as often too wide as too narrow.", "r²SCAN+U+rVV10 can choose the wrong magnetic order, or give one to a crystal that really has none."], "caution": "Some of these results are doubtful; see the notes after them.", "values": {"formation_energy_eV_per_atom": -1.35, "energy_above_hull_meV_per_atom": 0, "band_gap_eV": 2.21, "gap_is_direct": true, "least_direct_gap_eV": 2.21, "density_g_per_cm3": 7.02, "volume_Å3_per_atom": 26.23, "magnetic_order": "antiferromagnetic", "kind_of_order_is_decided_in_this_method": true, "net_moment_μB_per_formula_unit": 0.0, "formation_energy_with_spin_orbit_eV_per_atom": -1.357, "band_gap_with_spin_orbit_eV": 2.21, "dimensions_of_bonding": 3, "is_polar": false, "nearest_neighbours_Å": {"Co–O": 1.76, "Fr–O": 2.97}, "neighbours": {"Fr1 and Fr3": "5 O at 2.97 to 3.31 Å", "Fr2": "5 O (4 at 3.00 to 3.11 and 1 at 3.69 Å) [FrO₅ square pyramid]", "Co": "3 O (1 at 1.76, 1 at 1.77 and 1 at 1.80 Å) [CoO₃ trigonal plane]", "O1": "1 Co at 1.76 Å and 5 Fr (4 at 3.08 to 3.15 and 1 at 3.69 Å)", "O2 and O3": "1 Co at 1.77 to 1.80 Å and 5 Fr at 2.97 to 3.31 Å"}, "shortest_distances_of_other_pairs_Å": {"Fr–Co": 3.61, "Fr–Fr": 3.89}, "lowest_mixture_of_other_formulas": [{"formula": "Fr4Co2O5", "space_group": "C2/c", "share_of_atoms": 0.786, "formation_energy_eV_per_atom": -1.354, "structure_is_by_analogy": true}, {"formula": "Fr2O", "space_group": "R-3m", "share_of_atoms": 0.214, "formation_energy_eV_per_atom": -1.164, "structure_is_by_analogy": true}], "energy_above_that_mixture_meV_per_atom": -36}, "structure": {"cell": {"a": 7.694, "b": 6.157, "c": 7.912, "beta": 101.52}, "sites": [["Fr", "2e", 0.0967, 0.25, 0.3051], ["Fr", "2e", 0.6244, 0.25, 0.4099], ["Fr", "2e", 0.6776, 0.25, 0.9192], ["Co", "2e", 0.2008, 0.25, 0.7792], ["O", "2e", 0.2932, 0.25, 1.002], ["O", "2e", 0.3573, 0.25, 0.6383], ["O", "2e", 0.9729, 0.25, 0.6828]], "relaxed_in": "r²SCAN+U+rVV10 (U = 2.3 eV on Co)", "before_relaxation": {"source": "a guess, made by putting other elements into another crystal's structure, with its cell estimated from like compounds, by learned potentials and a fit to DFT's volumes", "space_group": "P2_1/m", "cell": {"a": 7.752, "b": 6.191, "c": 8.054, "beta": 100.06}, "sites": [["Fr", "2e", 0.1003, 0.25, 0.3032], ["Fr", "2e", 0.6348, 0.25, 0.4225], ["Fr", "2e", 0.6718, 0.25, 0.9259], ["Co", "2e", 0.1973, 0.25, 0.7773], ["O", "2e", 0.2873, 0.25, 0.9987], ["O", "2e", 0.3585, 0.25, 0.6369], ["O", "2e", 0.9686, 0.25, 0.6838]]}}, "notes_on_the_results": {"notes": ["Another structure of this formula, one built by analogy with a form of Na₃CoO₃, in space group P-1, lies 3 meV per atom above the crystal, which counts as a tie, and its volume is about 5% smaller.", "The relaxed crystal is itself among the listed phases, one built by analogy with a form of Cs₃CoO₃.", "Occupations of the d shells' natural orbitals, out of 1 for each spin, with U = 2.3 eV on Co: Co, majority 1.00 × 2, 0.99 × 2, 0.96 and minority 0.93, 0.39, 0.38, 0.25, 0.19.", "The electrons with a U may settle in several states, and this is the lowest that a search found in this cell."]}, "run_times": {"relaxation_and_ground_state": ["r²SCAN+U+rVV10 single point, 8 runs (14 atoms, 24 k-points): from 44 s (light settings) to 2.6 min (spin-polarised) on 4 vCPUs (Intel Xeon), summing to 12 min.", "r²SCAN+U+rVV10 single point, 13 runs: from 26 s (28 atoms, 12 k-points, spin-polarised, light settings) to 2.3 min (28 atoms, 60 k-points, spin-polarised) on 16 vCPUs, summing to 14 min.", "r²SCAN+U+rVV10 search for the lowest filling of the orbitals, 3 runs (spin-polarised, light settings): from 2.2 min to 8.7 min (both of those: 14 atoms, 8 k-points) on 4 vCPUs (Intel Xeon), summing to 14 min.", "r²SCAN+U+rVV10 relaxation, 5 runs (14 atoms): from 60 s (54 k-points, 2 steps) to 18 min (54 k-points, spin-polarised, 21 steps) on 16 vCPUs (Intel Xeon), summing to 33 min.", "r²SCAN+U+rVV10 single point with band energies, 3 runs (28 atoms, spin-polarised): from 2.1 min (8 k-points, bands at 13 k-points) to 7.2 min (60 k-points, bands at 64 k-points) on 16 vCPUs (Intel Xeon), summing to 12 min.", "r²SCAN+U+rVV10+SOC single point with band energies (28 atoms, 8 k-points, bands at 13 k-points): 9.4 min on 32 vCPUs (Intel Xeon).", "Together these used 23 vCPU-hours."]}}